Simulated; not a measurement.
{"formula": "Lu2Ti2O7", "space_group": "Fd-3m", "property": "vacancy", "of": {"defect": "Lu vacancy", "charge": 0}, "method": {"name": "r²SCAN supercell, relaxed in a fixed cell", "program": "dft", "known_error": "In 25 pure metals the vacancy's energy was 0.3 eV from the measured one on average and up to 1.1 eV off, and five vacancies other than O's in compounds with a gap were 0.2 to 1.1 eV too low; no alloy or metallic compound was checked, and of magnetic compounds only two oxides, whose O vacancies were 0.3 and 0.9 eV too high."}, "notes": ["Only the neutral defect was calculated, though in a crystal with a gap a charged one may cost less.", "The remaining notes are on the crystal's structure and ground state.", "A real form can lie above another if it is made at high pressure or temperature. DFT can also misrank two forms, as r²SCAN puts rutile above anatase, and hcp Co above bcc.", "In a wide-gap oxide of Ti, V, Nb, Ta, Mo or W, the gap in r²SCAN is typically 0 to 15% below the measured edge of absorption, by our tests."], "structure": {"origin_choice": 2, "cell": {"a": 9.999}, "sites": [["Lu", "16c", 0, 0, 0], ["Ti", "16d", 0.5, 0.5, 0.5], ["O", "8a", 0.125, 0.125, 0.125], ["O", "48f", 0.4179, 0.125, 0.125]], "relaxed_in": "r²SCAN", "starting_structure": "a calculated one from the Materials Project"}, "values": {"formation_energy_with_its_atom_put_in_its_element_eV": null, "element_as": null, "change_of_net_moment_muB": null}, "ground_state": {"method": "r²SCAN", "program": "dft", "energy_above_hull_meV_per_atom": 19, "magnetic_order": "none"}, "notes_on_the_results": {"notes": ["Its energy isn't settled. With the atom put back, the supercell doesn't return to the crystal's state, but stays 0.28 eV above it. In a supercell of 88 atoms that repeats every 10.0 Å, the calculation gave 12.19 eV for the vacancy, against hcp Lu (space group P6_3/mmc, ferromagnetic in r²SCAN, unlike the real metal; the moments lower that metal by about 25 meV per Lu atom). Relaxed again without the vacancy, the supercell stays 0.28 eV above the undistorted crystal, so the vacancy is set against the undistorted one, with only 0.05 eV taken off for that. The cell's net moment changed by 1.00 μB. A lone vacancy's energy in this crystal may be very different, so nothing here counts as a value. A learned potential (PET-OMat) gave DFT its first guess. Three further starting structures for DFT had a new bond between two of the vacancy's anions. Those gave no clearly lower form.", "The remaining notes are on the crystal's structure and ground state.", "The crystal lies 19 meV per atom above another structure of this formula, one built by analogy with a form of Tb₂Ti₂O₇, in space group P2_1."]}, "run_times": {"this_property": ["The learned potential PET-OMat, relaxations of a supercell with a vacancy (87 atoms, 1 defect position): 1.9 min on 16 vCPUs (Intel Xeon).", "r²SCAN relaxation in a fixed cell, 11 runs (2×2×2 k-mesh): from 36 s (87 atoms, 6 steps) to 2.4 min (87 atoms, spin-polarised, 8 steps) on 16 vCPUs (AMD EPYC), summing to 17 min.", "r²SCAN single point, 13 runs: from 35 s (87 atoms, 2×2×2 k-mesh, spin-polarised) to 2.8 min (87 atoms, 3×3×3 k-mesh, spin-polarised) on 16 vCPUs (AMD EPYC), summing to 14 min.", "r²SCAN single point, 2 runs (22 atoms): 4 s (32 k-points) and 6 s (108 k-points) on 4 vCPUs (AMD EPYC).", "Together these used 8.7 vCPU-hours.", "Its runs, timed or not, include those on the perfect crystal, but not any shared ones behind its element's energy."]}}